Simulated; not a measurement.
{"formula": "Pd6AgBi2", "space_group": "C2/m", "property": "plasma frequency and Fermi velocity", "method": {"name": "r²SCAN", "program": "The DFT code and BoltzTraP2 26.3.1", "known_error": "In our tests on 28 metals, its plasma frequencies missed the measured ones by 13% in the median and were mostly too high, most of all in the magnets Fe and FeSn, at 1.7 and 2.6 times the measured."}, "notes": ["BoltzTraP2 interpolated the bands from 2684 irreducible k-points. The sums over the Fermi surface are at 300 K, without spin–orbit coupling. The plasma frequency is Drude's, unscreened. All electrons are taken to have one mean free path λ, which isn't calculated. Correlations that make electrons heavier are left out."], "values": {"plasma_frequency_eV": 4.23, "rms_fermi_velocity_1e5_m_per_s": 5.5, "resistivity_times_mean_free_path_1e-16_ohm_m2": 16.2, "lowest_plasma_frequency_eV": 3.62, "highest_plasma_frequency_eV": 4.79, "resistivity_times_mean_free_path_along_best_axis_1e-16_ohm_m2": 13.0, "resistivity_times_mean_free_path_along_worst_axis_1e-16_ohm_m2": 21.6}, "structure": {"cell": {"a": 8.824, "b": 4.271, "c": 8.548, "beta": 103.63}, "sites": [["Pd", "4i", 0.0078, 0, 0.3354], ["Pd", "4i", 0.3397, 0, 0.1025], ["Pd", "4i", 0.3415, 0, 0.4425], ["Ag", "2a", 0, 0, 0], ["Bi", "4i", 0.3161, 0, 0.7584]], "relaxed_in": "r²SCAN", "starting_structure": "a calculated one from the Alexandria database"}, "ground_state": {"method": "r²SCAN", "program": "dft", "energy_above_hull_meV_per_atom": 16, "magnetic_order": "none"}, "notes_on_the_results": {"notes": ["The plasma frequency is 4.79 eV at 9° from a, 4.20 along b and 3.62 at 9° from the normal to the ab plane, with a root mean square of 4.23. On their own k-mesh, these sums have 0.39 states per eV and atom at the Fermi level.", "The resistivity times λ is 13.0 × 10⁻¹⁶ Ω m² at 10° from a, 16.3 along b and 21.6 at 10° from the normal to the ab plane, with a harmonic mean of 16.2."]}, "run_times": {"this_property": ["r²SCAN single point with band energies, 9 runs (9 atoms, 300 k-points): from 13 s (bands at 163 k-points) to 29 s (bands at 1,024 k-points) on 16 vCPUs (AMD EPYC), summing to 3.2 min.", "BoltzTraP2, band interpolation and Boltzmann transport, 4 runs (9 atoms, 5 bands): from 7 s (163 irreducible k-points) to 52 s (2,684 irreducible k-points) on 4 vCPUs (AMD EPYC), summing to 78 s.", "Together these used 57 vCPU-minutes."]}}